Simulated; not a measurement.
{"formula": "Rh4PdPt8", "space_group": "C2/m", "property": "magnetocrystalline anisotropy and orbital moments", "method": {"name": "r²SCAN with spin–orbit coupling, in the projected form, by second variation, summed by tetrahedra, without the spins' canting", "program": "dft", "known_error": "On 20 ferromagnetic metals in our tests, given their measured structures and orders, it had the measured easy direction for 16 and the anisotropy constant within a factor of two for 10, but another order can reverse its sign. r²SCAN has no unique form for spins that can tilt. On 60 random magnets with small cells, in the DFT code but with smearing, older PAW data and coarser k-meshes, the spin–orbit part in its multicollinear form, which we trust less, differed from the projected form's by a median of 21%, and had the other sign for 6."}, "notes": ["The anisotropy field is 2K/M, the magnetic hardness is √(K/μ₀M²), and the bound on the energy product is for a coercivity as large as that field.", "With so heavy an element, second variation can be a third off a self-consistent result.", "The anisotropy is for 0 K, and includes the dipolar energy. We haven't tested the orbital moments against measurements.", "An element's sites are numbered as they come in the structure.", "The remaining notes are on the crystal's structure and ground state.", "The magnetic orders were compared without spin–orbit coupling, which is strong on Rh, and can change which is lowest.", "r²SCAN can give a metal moments that are too large, or that the real one lacks, and can choose the wrong order."], "values": {"anisotropy_constant_MJ_per_m3": 1.4, "anisotropy_energy_meV_per_magnetic_atom": 0.42, "easy_axis": "[4 0 −1]", "hard_axis": "b", "direction_is_clear_of_the_k_point_error": true, "anisotropy_field_T": 8.1, "magnetic_hardness_parameter": 3.04, "bound_on_the_energy_product_kJ_per_m3": 38, "spin_magnetisation_T": 0.44, "orbital_moments_μB": {"spins along [4 0 −1]": {"Rh1": 0.018, "Rh2": 0.045, "Pd": 0.012, "Pt1": 0.071, "Pt2": 0.089, "Pt3": 0.084, "Pt4": 0.083}, "spins along [0.52 0 1]": {"Rh1": 0.036, "Rh2": 0.049, "Pd": -0.003, "Pt1": 0.066, "Pt2": 0.07, "Pt3": 0.095, "Pt4": 0.084}}}, "structure": {"cell": {"a": 8.751, "b": 3.893, "c": 11.383, "beta": 94.56}, "sites": [["Rh", "4i", 0.1537, 0, 0.5371], ["Rh", "4i", 0.3847, 0, 0.8454], ["Pd", "2a", 0, 0, 0], ["Pt", "4i", 0.0779, 0, 0.7692], ["Pt", "4i", 0.2305, 0, 0.3098], ["Pt", "4i", 0.3072, 0, 0.0765], ["Pt", "4i", 0.4602, 0, 0.6144]], "relaxed_in": "r²SCAN", "starting_structure": "a calculated one from the Alexandria database"}, "ground_state": {"method": "r²SCAN", "program": "dft", "energy_above_hull_meV_per_atom": 7, "magnetic_order": "ferromagnetic"}, "notes_on_the_results": {"notes": ["Spin–orbit coupling is added to the collinear state by second variation. In r²SCAN the spin moments within atomic spheres are Rh1 0.96, Rh2 1.04, Pd 0.35, Pt1 0.38, Pt2 0.38, Pt3 0.42, Pt4 0.39 μB. The magnetic atoms are taken to be those of Rh1 and Rh2.", "The easiest direction is [4 0 −1]. Spins along [0.52 0 1] cost 0.42 meV per magnetic atom more, and along b, the hardest, 0.45. The barrier between the first two is K = 1.40 MJ/m³, to within about 0.18 from the k-points and how they are summed.", "In meV per magnetic atom, the energy along [0.52 0 1] less that along [4 0 −1] is made of +0.342 from spin–orbit coupling in second variation with smearing, +0.081 from removing the smearing and +0.001 from the dipolar fields between the atoms (without a sample's shape). Half the change in each element's spin–orbit energy is Rh −0.411, Pd +0.158, Pt +0.925. That splits what two elements cause together equally between them, and would add up to the first part if second order were exact. Here the shares add up to +0.672, which is far from it, so they are at best a rough guide to which element causes the anisotropy.", "Orbital moments are means over a site's atoms, projected on orthogonalised (Löwdin) atomic orbitals, in second variation, and positive where parallel to the atom's spin.", "The dipolar part is summed over the spin density of the run without spin–orbit coupling. It leaves out each atom's field on itself, taking an atom to be all the points that lie nearest to it.", "In its projected form, r²SCAN sees the spin density only along the direction that is being tested, so a tilt of the spins away from that direction has no exchange field. Symmetry lets the spins cant when they lie along some of these directions. The projected form leaves out the energy of that canting, which can exceed the whole anisotropy, and reverse its sign.", "By the DFT code's own check, second variation's spin–orbit part may be off even in sign, through terms of higher order in the coupling or too coarse a k-mesh.", "The finest k-mesh has 6,075 points. The directions' energies are summed on it by tetrahedra, which have no smearing but converge more slowly with the k-mesh. The density, the spin and orbital moments and the elements' shares have a Gaussian smearing of 0.1 eV. The PAW data and the cutoff, of 627 eV, are the defaults of the DFT code."]}, "run_times": {"this_property": ["r²SCAN single point (13 atoms, 225 k-points, spin-polarised): 8.1 min on 8 vCPUs (Intel Xeon).", "NumPy and SciPy, dipolar sum over the spin density: 27 s on 8 vCPUs (Intel Xeon).", "r²SCAN single point with force-theorem magnetic anisotropy, continued from the converged state, 2 runs (13 atoms, 225 k-points, spin-polarised): 33 min (1,800-point k-mesh for the non-self-consistent bands) and 57 min (6,075-point k-mesh for the non-self-consistent bands) on 8 vCPUs (Intel Xeon).", "Together these used 13 vCPU-hours."]}}